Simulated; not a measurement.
{"formula": "Mn4CuGaC2", "space_group": "P-6m2", "property": "Bader charges", "method": {"name": "r²SCAN, with Bader's analysis of the density", "program": "our DFT code", "known_error": "In our tests on over 100 crystals, our DFT code's and VASP's mean charges of an element differed by 0.01 e in the median, and by about 0.3 e at most, in perchlorates, where our DFT code's match a calculation with all the electrons."}, "notes": ["A Bader charge is not an oxidation state: in a salt it's usually smaller, and in an alloy it also counts how the atoms share the space.", "Our own script averages the atoms' charges, and gives any maximum of the density on a bond between two like atoms of a non-metal or metalloid to those atoms.", "Electrons between the atoms, as in an electride, count as an atom's unless the density has a maximum there.", "The remaining notes are on the crystal's structure and ground state.", "r²SCAN can give a metal moments that are too large, or that the real one lacks, and can choose the wrong order."], "structure": {"cell": {"a": 2.863, "c": 12.549}, "sites": [["Mn", "2g", 0, 0, 0.3352], ["Mn", "2h", "1/3", "2/3", 0.1621], ["Cu", "1a", 0, 0, 0], ["Ga", "1d", "1/3", "2/3", 0.5], ["C", "2i", "2/3", "1/3", 0.2491]], "relaxed_in": "r²SCAN", "starting_structure": "a calculated one from the Open Quantum Materials Database"}, "values": {"mean_charges_e": {"Mn": 0.85, "Cu": -0.37, "Ga": -0.3, "C": -1.36}, "mean_basin_volumes_Å3": {"Mn": 9.9, "Cu": 15.1, "Ga": 16.0, "C": 9.3}}, "ground_state": {"method": "r²SCAN", "program": "our DFT code", "energy_above_hull_meV_per_atom": 58, "magnetic_order": "antiferromagnetic"}, "run_times": {"this_property": ["Our DFT code, r²SCAN single point with Bader charges (16 atoms, 578 k-points, spin-polarised): 51 s on 16 vCPUs (AMD EPYC)."]}}